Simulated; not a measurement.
{"formula": "C16H8Cl3Cu2N4S4Se4", "space_group": "P-1", "property": "relaxed structure and formation energy", "method": {"name": "r²SCAN+rVV10", "program": "dft", "known_error": "On molecular and organic crystals with hydrogen in our tests, none with a Hubbard U, it put 14 formation energies 0.1 eV per atom below their measured enthalpies, and made volumes 5% too small, on average. Its competing phases and elements may have used any of our builds. Put on one zero, their energies agreed within 0.13 meV per atom in nine of ten, but about one magnetic run in fifty ended in another state."}, "notes": ["The hull is built from a list of measured and predicted phases of these elements, in the same method. Most of those were relaxed by a learned potential and then loosely by DFT, which in a few left the potential's cell as it was.", "In our tests the cohesive energies of 22 transition metals missed by 0.4 eV per atom on average, and a compound carries its elements' errors in proportion.", "The states at the Fermi level are averaged over about 0.1 eV.", "An organic compound can lie far above the hull and still keep, since its bonds change only over high barriers.", "The groups are judged by their atoms' distances, and leave out bonds to metals.", "A label such as C1 counts that element's sites, in the structure's order.", "Our list of phases has no other structure of this formula, so none was compared.", "r²SCAN binds monovalent Cu in halides too weakly against divalent Cu and the metal, by 0.3 to 0.5 eV for each Cu atom in our tests against measurement. So it makes the real CuCl, CuBr and CuI unstable, and halides with less Cu too stable."], "values": {"formation_energy_eV_per_atom": 0.106, "energy_above_hull_meV_per_atom": 368, "cohesive_energy_eV_per_atom": 4.69, "band_gap_eV": 0.0, "states_at_fermi_level_per_eV_per_atom": 0.14, "unenhanced_sommerfeld_coefficient_mJ_per_K2_per_mol_of_atoms": 0.34, "density_g_per_cm3": 2.66, "volume_Å3_per_atom": 14.24, "magnetic_order": "none", "covalent_groups_of_non_metals_per_formula_unit": {"C8H4N2S2Se2": 2}, "dimensions_of_bonding": 1, "is_polar": false, "nearest_neighbours_Å": {"C–H": 1.08, "C–N": 1.32, "C–C": 1.34, "C–S": 1.72, "C–Se": 1.88, "Cu–N": 1.95, "Cu–Cl": 2.25}, "neighbours": {"Cu": "1 N at 1.95 Å and 3 Cl (1 at 2.25, 1 at 2.31 and 1 at 2.43 Å) [CuNCl₃, with angles of 98 to 131°]", "C1 and C3": "1 H at 1.08 to 1.09 Å, 1 N at 1.34 to 1.35 Å and 1 C at 1.38 Å (N–C–C 121 to 122°)", "C2 and C4": "1 N at 1.32 to 1.33 Å, 1 C at 1.40 Å (N–C–C 121 to 122°) and 1 Se at 1.89 to 1.90 Å", "C5": "1 C at 1.36 Å and 2 Se at 1.88 and 1.89 Å", "C6": "1 C at 1.36 Å and 2 S at 1.74 and 1.75 Å", "C7 and C8": "1 H at 1.08 Å, 1 C at 1.34 Å and 1 S at 1.72 Å (C–C–S 117 to 118°)", "N1": "2 C at 1.32 and 1.34 Å (117° apart)", "N2": "2 C at 1.33 and 1.35 Å (117° apart) and 1 Cu at 1.95 Å", "H1, H2, H3 and H4": "1 C at 1.08 to 1.09 Å", "Se1 and Se2": "2 C at 1.88 to 1.90 Å (92 to 93° apart)", "S1 and S2": "2 C at 1.72 to 1.75 Å (95° apart)", "Cl1": "2 Cu at 2.31 Å (180° apart)", "Cl2": "2 Cu at 2.25 and 2.43 Å (82° apart)"}, "shortest_distances_of_other_pairs_Å": {"Cu–Cu": 3.08}, "lowest_mixture_of_other_formulas": [{"formula": "C", "share_of_atoms": 0.39}, {"formula": "NH4Cl", "space_group": "P-43m", "share_of_atoms": 0.293, "formation_energy_eV_per_atom": -0.706, "structure_is_from": "the Materials Project"}, {"formula": "CuS2", "space_group": "Pnnm", "share_of_atoms": 0.11, "formation_energy_eV_per_atom": -0.214, "structure_is_from": "the Materials Project"}, {"formula": "Se", "share_of_atoms": 0.098}, {"formula": "N2", "space_group": "P4_2/mnm", "share_of_atoms": 0.049, "formation_energy_eV_per_atom": -0.047, "structure_is_from": "the Materials Project"}, {"formula": "CuCl2", "space_group": "C2/m", "share_of_atoms": 0.037, "formation_energy_eV_per_atom": -0.804, "structure_is_from": "the Materials Project"}, {"formula": "S", "share_of_atoms": 0.024}], "energy_above_that_mixture_meV_per_atom": 368}, "measured": ["Measured at 120 K: a = 6.955 Å, b = 7.523 Å, c = 11.723 Å, α = 83.88°, β = 89.29° and γ = 76.14° (Inorganic Chemistry, 2009; COD 4302252). The relaxed volume is 1.4% smaller. In the measured cell, the relaxed fractional coordinates put every atom within 0.28 Å of its measured place. One Cu atom's nearest N in the measured crystal lies at 2.02 Å, and in the relaxed one those two lie 1.95 Å apart. Either the calculation or the measurement may be at fault, since published coordinates are often much less sure than the cell.", "Measured: volume 14.44 Å³/atom (120 K, diffraction).", "Measured: volume 14.61 Å³/atom (293 K, diffraction)."], "structure": {"cell": {"a": 6.883, "b": 7.502, "c": 11.584, "alpha": 84.03, "beta": 89.89, "gamma": 79.03}, "sites": [["Cu", "2i", 0.302, 0.0526, 0.0613], ["C", "2i", 0.153, 0.5533, 0.2012], ["C", "2i", 0.1916, 0.3367, 0.3554], ["C", "2i", 0.1969, 0.4198, 0.1265], ["C", "2i", 0.2321, 0.1989, 0.2809], ["C", "2i", 0.2469, 0.0142, 0.4962], ["C", "2i", 0.2663, 0.8863, 0.5901], ["C", "2i", 0.2911, 0.7206, 0.7962], ["C", "2i", 0.3261, 0.5873, 0.7254], ["N", "2i", 0.1533, 0.5116, 0.3167], ["N", "2i", 0.2383, 0.241, 0.1664], ["H", "2i", 0.1185, 0.6967, 0.168], ["H", "2i", 0.2041, 0.452, 0.0335], ["H", "2i", 0.2958, 0.7012, 0.8902], ["H", "2i", 0.3615, 0.4428, 0.7551], ["Se", "2i", 0.1901, 0.2644, 0.5171], ["Se", "2i", 0.2768, 0.951, 0.3422], ["S", "2i", 0.2421, 0.9431, 0.7326], ["S", "2i", 0.3182, 0.6523, 0.5781], ["Cl", "1a", 0, 0, 0], ["Cl", "2i", 0.4825, 0.2161, 0.9192]], "relaxed_in": "r²SCAN+rVV10", "before_relaxation": {"source": "a measured one from the Crystallography Open Database", "space_group": "P-1", "cell": {"a": 6.955, "b": 7.523, "c": 11.723, "alpha": 83.88, "beta": 89.29, "gamma": 76.14}, "sites": [["Cu", "2i", 0.3025, 0.0544, 0.0506], ["C", "2i", 0.1565, 0.5643, 0.1936], ["C", "2i", 0.191, 0.3503, 0.3485], ["C", "2i", 0.1998, 0.43, 0.1204], ["C", "2i", 0.2356, 0.21, 0.2741], ["C", "2i", 0.2451, 0.0286, 0.4881], ["C", "2i", 0.2612, 0.9032, 0.5842], ["C", "2i", 0.2834, 0.7438, 0.788], ["C", "2i", 0.3251, 0.6059, 0.7198], ["N", "2i", 0.154, 0.5278, 0.3077], ["N", "2i", 0.2403, 0.2488, 0.1613], ["H", "2i", 0.1265, 0.6895, 0.162], ["H", "2i", 0.2003, 0.4638, 0.04], ["H", "2i", 0.2834, 0.7192, 0.8692], ["H", "2i", 0.3578, 0.4804, 0.7509], ["Se", "2i", 0.1861, 0.2835, 0.5073], ["Se", "2i", 0.2834, 0.9608, 0.3388], ["S", "2i", 0.2293, 0.9666, 0.7224], ["S", "2i", 0.3178, 0.6675, 0.5747], ["Cl", "1a", 0, 0, 0], ["Cl", "2i", 0.4619, 0.2149, 0.9028]]}}, "notes_on_the_results": {"notes": ["DFT reaches this structure both by itself and after a learned potential has taken the relaxation's first steps. No distortion of lower symmetry was looked for, except any that an order of spins or orbitals brings, so the crystal may be unstable against one.", "Through its 1 N and 3 Cl, Cu shares an edge with 1 Cu, and a corner with 1 Cu (Cu–Cl–Cu 180°). That count leaves out C, Se and S.", "The strongest bonds, judged by their lengths, form chains, and the shortest contact between those is H–Cl at 2.45 Å. Between atoms other than H it is C–N at 3.34 Å.", "The formation energy is relative to fcc Cu, graphite, N₂ molecules, H₂ molecules, trigonal Se, orthorhombic S₈ and Cl₂ molecules.", "No lower state came from starting with parallel spins. The relaxation ended with a net 0.07 μB in its cell of 41 atoms, which counts as only a trace, so the final run had no spin.", "Its Fermi level lies about 0.2 eV below a gap of about 0.8 eV, with 1 hole between them for every 41 atoms."]}, "run_times": {"relaxation_and_ground_state": ["The learned potential PET-MAD, first guess at the structure, which DFT may not use (41 atoms): 39 s on 4 vCPUs (AMD EPYC).", "r²SCAN+rVV10 single point, 5 runs (41 atoms): from 16 s (18 k-points, spin-polarised) to 61 s (90 k-points, spin-polarised, light settings) on 16 vCPUs (AMD EPYC), summing to 3.0 min.", "r²SCAN+rVV10 relaxation, 6 runs (41 atoms): from 31 s (24 k-points, 9 steps) to 3.8 min (64 k-points, spin-polarised, 13 steps) on 16 vCPUs (AMD EPYC), summing to 10 min.", "r²SCAN+rVV10 single point (41 atoms, 168 k-points, spin-polarised): 1.9 min on 16 vCPUs (AMD EPYC).", "r²SCAN+rVV10 single point with band energies (41 atoms, 90 k-points, bands at 226 k-points): 63 s on 16 vCPUs (AMD EPYC).", "Together these used 4.4 vCPU-hours."]}}